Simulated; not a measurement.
{"material": "Rh(111) on Y₂SiO₅(−111) (X2 oxyorthosilicate structure)", "family": "metal films on oxides and halides", "design": {"metal": "Rh(111)", "substrate": "Y2SiO5(-111)"}, "interface": "Rh(111) on Y₂SiO₅(−111) (X2 oxyorthosilicate structure)", "metal_structure": "fcc", "model": "A clean film on a clean face, at 0 K. It is strained to a common cell with at least six of its atoms to a layer, and never to a smaller one or a multiple of that, even where the two lattices match, so it usually meets the face at many different sites. The work of adhesion is the work to part them, or twice the metal's surface energy if that is less. The contact angle follows from it by the Young–Dupré equation.", "method": "r²SCAN+rVV10 with PAW at 450 eV, in the DFT code. The learned potential PET-MAD searched for the face's reconstruction and the film's placing, and DFT relaxed the lowest that it found, with the ceramic's lower half held and the film's outer layers rigid. There is no dipole correction. Each material's crystal and surface energy, and an insulator's band edges, were calculated once beforehand, and aren't among this design's timed runs.", "check_against_measurements": {"summary": "The work of adhesion was compared with published wetting, mostly read at second hand (Harding 1970, Ogino 1973, Li 1992, Gladkikh 2015, and others). Nearly all is of liquid drops, whose works were divided by 0.78, the median ratio of the liquids' measured tensions to the calculated surface energies. On 46 pairs, changes were 0.73 J/m² off, against 0.84 for predicting none, but changes of substrate alone were no better than predicting none, and Fe, Co and Ni on silica came out about 1 J/m² too low. So the least change is supported only for a change of metal. A single contact angle, fitted to all pairs, does better, at 0.60. Pairs that reacted in the laboratory were left out, though some are allowed here, such as Ti on MgO. The angle was not scored, and the height and the barrier are unchecked. Three pairs that were found later, on Y₂O₃ and BaTiO₃, were missed by 0.4 to 0.6 J/m², and leave those figures nearly as they are. Only 16 of the listed crystals were compared, so the rest are unchecked, as are films of Sb, Bi and compounds.", "properties": {"work of adhesion": {"bar": "missed, with an error in a change of 0.73 J/m² where at most 0.45 was allowed, and 73% of signs right where 80% were needed", "least_change_taken_as_resolved": "0.8 J/m²"}}, "failed": {"a work of adhesion's change between two substrates": "an error in a change of 0.68 J/m², against a bar of 0.45 and 0.60 for predicting no change"}}, "work_of_adhesion_J_per_m2": 1.3, "work_to_part_J_per_m2": 1.3, "work_to_part_before_sides_relax_J_per_m2": 1.68, "work_to_part_by_PET_MAD_J_per_m2": 0.94, "given_back_as_sides_relax_J_per_m2": {"film": 0.09, "ceramic": 0.29}, "contact_angle_degrees": 121, "metal_surface_energy_J_per_m2": 2.67, "ceramic_surface_energy_mean_of_both_faces_J_per_m2": 1.4, "first_layer_above_highest_ceramic_atom_angstrom": 2.07, "first_layer_to_nearest_ceramic_atom": {"Rh–O": {"least_angstrom": 2.03, "mean_angstrom": 3.0, "film_atoms": 12, "film_atoms_near_the_least": 4, "near_means_within_angstrom": 0.35}, "Rh–Y": {"least_angstrom": 2.74, "mean_angstrom": 3.5, "film_atoms": 12, "film_atoms_near_the_least": 3, "near_means_within_angstrom": 0.35}, "Rh–Si": {"least_angstrom": 3.1, "mean_angstrom": 4.31, "film_atoms": 12, "film_atoms_near_the_least": 3, "near_means_within_angstrom": 0.35}}, "in_the_top_angstrom_of_a_cell_of_the_bare_face": "4 O and 2 Y", "area_angstrom2": 75.7, "film_principal_strains": [0.0285, -0.0126], "angle_as_laid_between_film_shortest_in_plane_bond_and_face_shortest_repeat_degrees": 0.0, "k_mesh": [3, 3, 1], "electron_barrier_with_HSE06_edges_eV": 3.19, "ceramic_HSE06_gap_on_its_mesh_eV": 6.59, "barrier_range_over_the_middle_atoms_eV": 0.62, "barrier_definition": "The bulk's HSE06 conduction edge, lined up on the electrostatic potential at the slab's middle atoms, less the slab's r²SCAN+rVV10 Fermi level. The range is the span of those atoms' line-ups. That span is between single sites of a thin, relaxed slab, and isn't the mean's error. In 173 test designs the innermost atoms alone moved the mean by at most about 0.25 eV.", "bulk_HSE06_and_r2SCAN_edges_seconds_on_16_CPUs": 223, "crystals": ["Y₂SiO₅ is indexed in C2/c, with a = 14.403 Å, b = 6.693 Å, c = 10.373 Å, β = 122.2°, as DFT relaxed it. It started from the Crystallography Open Database's entry 1542007, which PET-MAD relaxed first."], "structure_relaxed_by_PET_MAD": {"cell_angstrom": [[0.085, 7.94, 0.0], [-9.538, 0.0, 0.0], [0.0, 0.0, 30.173]], "elements": ["O", "O", "Y", "O", "O", "Y", "O", "Si", "O", "Y", "Y", "O", "O", "O", "Si", "O", "O", "Si", "O", "O", "O", "Y", "Y", "O", "Si", "O", "Y", "O", "O", "Y", "O", "O", "O", "O", "Y", "O", "O", "Y", "O", "Si", "O", "Y", "Y", "O", "O", "O", "Si", "O", "O", "Si", "O", "O", "O", "Y", "Y", "O", "Si", "O", "Y", "O", "O", "Y", "O", "O", "Rh", "Rh", "Rh", "Rh", "Rh", "Rh", "Rh", "Rh", "Rh", "Rh", "Rh", "Rh", "Rh", "Rh", "Rh", "Rh", "Rh", "Rh", "Rh", "Rh", "Rh", "Rh", "Rh", "Rh", "Rh", "Rh", "Rh", "Rh", "Rh", "Rh", "Rh", "Rh", "Rh", "Rh", "Rh", "Rh", "Rh", "Rh", "Rh", "Rh", "Rh", "Rh", "Rh", "Rh", "Rh", "Rh", "Rh", "Rh"], "positions_angstrom": [[-7.999, 5.93, 5.5], [-3.49, 0.671, 5.676], [-0.515, 5.414, 5.823], [-5.55, 6.91, 6.27], [-6.074, 1.439, 6.547], [-7.879, 0.114, 6.346], [-2.186, 4.026, 6.318], [-4.835, 0.364, 6.511], [-0.557, 7.296, 6.732], [-6.557, 5.156, 7.059], [-1.949, 1.122, 7.151], [-9.173, 1.95, 7.126], [-9.205, 4.611, 7.642], [-4.619, 4.204, 7.642], [-2.986, 4.218, 7.715], [-4.214, 0.438, 8.06], [-7.638, 6.921, 8.176], [-8.74, 3.122, 8.179], [-7.147, 3.366, 8.405], [-2.71, 2.829, 8.592], [-2.463, 5.534, 8.537], [-0.366, 6.321, 9.042], [-5.153, 2.339, 9.008], [-1.608, 0.215, 9.237], [-7.025, 7.272, 9.664], [-9.395, 2.911, 9.652], [-3.55, 7.168, 9.814], [-5.685, 6.387, 9.869], [-6.86, 0.904, 9.85], [-1.734, 2.018, 10.497], [-8.217, 6.623, 10.564], [-3.86, 1.212, 10.728], [-5.635, 3.363, 10.972], [-1.21, 5.732, 11.131], [-7.745, 2.517, 11.133], [-2.701, 3.588, 11.834], [-3.718, 6.092, 11.872], [-5.834, 5.292, 11.964], [-0.119, 1.679, 12.046], [-2.411, 5.143, 12.071], [-7.815, 4.259, 12.512], [-4.384, 2.164, 12.614], [-9.079, 6.035, 12.683], [-6.989, 6.917, 13.286], [-6.716, 1.695, 12.968], [-2.392, 1.23, 13.366], [-0.778, 1.39, 13.497], [-1.86, 5.44, 13.593], [-5.055, 4.077, 13.773], [-6.491, 0.364, 13.92], [-4.872, 0.32, 14.032], [-0.245, 7.821, 13.938], [-0.323, 2.527, 14.572], [-7.665, 3.263, 14.594], [-2.854, 7.295, 14.612], [-8.879, 5.129, 14.888], [-4.652, 4.225, 15.371], [-7.307, 0.814, 15.25], [-1.407, 4.32, 15.557], [-3.516, 3.117, 15.778], [-3.946, 5.655, 15.71], [-8.73, 7.131, 15.781], [-6.133, 4.011, 16.037], [-1.367, 6.644, 16.096], [-10.949, 4.15, 18.296], [-13.364, 5.545, 18.067], [-6.238, 4.174, 18.098], [-8.588, 5.475, 18.239], [-10.955, 6.82, 18.123], [-13.347, 8.18, 18.188], [-6.211, 6.841, 18.194], [-8.553, 8.186, 18.311], [-10.972, 1.54, 18.169], [-13.286, 2.857, 17.986], [-6.273, 1.507, 18.173], [-8.637, 2.851, 18.188], [-10.17, 2.833, 20.376], [-12.591, 4.187, 20.314], [-5.378, 2.85, 20.265], [-7.736, 4.158, 20.336], [-10.152, 5.508, 20.361], [-12.525, 6.818, 20.299], [-5.375, 5.485, 20.298], [-7.737, 6.808, 20.356], [-10.165, 8.13, 20.342], [-12.587, 1.55, 20.292], [-5.347, 8.145, 20.338], [-7.777, 1.546, 20.378], [-9.374, 1.52, 22.486], [-11.744, 2.844, 22.486], [-4.605, 1.52, 22.486], [-6.975, 2.844, 22.486], [-9.346, 4.167, 22.486], [-11.716, 5.49, 22.486], [-4.577, 4.167, 22.486], [-6.947, 5.49, 22.486], [-9.317, 6.814, 22.486], [-11.688, 8.137, 22.486], [-4.549, 6.814, 22.486], [-6.919, 8.137, 22.486], [-10.935, 4.167, 24.673], [-13.305, 5.49, 24.673], [-6.166, 4.167, 24.673], [-8.537, 5.49, 24.673], [-10.907, 6.814, 24.673], [-13.277, 8.137, 24.673], [-6.138, 6.814, 24.673], [-8.508, 8.137, 24.673], [-10.964, 1.52, 24.673], [-13.334, 2.844, 24.673], [-6.195, 1.52, 24.673], [-8.565, 2.844, 24.673]]}, "structure_relaxed_by_DFT": {"cell_angstrom": [[0.085, 7.94, 0.0], [-9.538, 0.0, 0.0], [0.0, 0.0, 30.173]], "elements": ["O", "O", "Y", "O", "O", "Y", "O", "Si", "O", "Y", "Y", "O", "O", "O", "Si", "O", "O", "Si", "O", "O", "O", "Y", "Y", "O", "Si", "O", "Y", "O", "O", "Y", "O", "O", "O", "O", "Y", "O", "O", "Y", "O", "Si", "O", "Y", "Y", "O", "O", "O", "Si", "O", "O", "Si", "O", "O", "O", "Y", "Y", "O", "Si", "O", "Y", "O", "O", "Y", "O", "O", "Rh", "Rh", "Rh", "Rh", "Rh", "Rh", "Rh", "Rh", "Rh", "Rh", "Rh", "Rh", "Rh", "Rh", "Rh", "Rh", "Rh", "Rh", "Rh", "Rh", "Rh", "Rh", "Rh", "Rh", "Rh", "Rh", "Rh", "Rh", "Rh", "Rh", "Rh", "Rh", "Rh", "Rh", "Rh", "Rh", "Rh", "Rh", "Rh", "Rh", "Rh", "Rh", "Rh", "Rh", "Rh", "Rh", "Rh", "Rh"], "positions_angstrom": [[-7.999, 5.93, 5.5], [-3.49, 0.671, 5.676], [-0.515, 5.414, 5.823], [-5.55, 6.91, 6.27], [-6.074, 1.439, 6.547], [-7.879, 0.114, 6.346], [-2.186, 4.026, 6.318], [-4.835, 0.364, 6.511], [-0.557, 7.296, 6.732], [-6.557, 5.156, 7.059], [-1.949, 1.122, 7.151], [-9.173, 1.95, 7.126], [-9.205, 4.611, 7.642], [-4.619, 4.204, 7.642], [-2.986, 4.218, 7.715], [-4.214, 0.438, 8.06], [-7.638, 6.921, 8.176], [-8.74, 3.122, 8.179], [-7.147, 3.366, 8.405], [-2.71, 2.829, 8.592], [-2.463, 5.534, 8.537], [-0.366, 6.321, 9.042], [-5.153, 2.339, 9.008], [-1.608, 0.215, 9.237], [-7.025, 7.272, 9.664], [-9.395, 2.911, 9.652], [-3.55, 7.168, 9.814], [-5.685, 6.387, 9.869], [-6.86, 0.904, 9.85], [-1.734, 2.018, 10.497], [-8.217, 6.623, 10.564], [-3.86, 1.212, 10.728], [-5.631, 3.363, 10.957], [-1.212, 5.738, 11.116], [-7.741, 2.519, 11.135], [-2.698, 3.591, 11.822], [-3.73, 6.086, 11.835], [-5.843, 5.292, 11.955], [-0.115, 1.665, 12.028], [-2.418, 5.152, 12.058], [-7.813, 4.258, 12.496], [-4.377, 2.168, 12.618], [-9.085, 6.032, 12.677], [-6.993, 6.914, 13.279], [-6.704, 1.695, 12.951], [-2.392, 1.224, 13.345], [-0.775, 1.383, 13.483], [-1.879, 5.464, 13.576], [-5.046, 4.098, 13.748], [-6.492, 0.365, 13.908], [-4.872, 0.309, 14.015], [-0.246, 7.817, 13.931], [-0.33, 2.534, 14.542], [-7.676, 3.258, 14.583], [-2.853, 7.313, 14.629], [-8.886, 5.115, 14.846], [-4.652, 4.221, 15.347], [-7.315, 0.817, 15.23], [-1.431, 4.323, 15.517], [-3.519, 3.106, 15.729], [-3.935, 5.642, 15.724], [-8.7, 7.102, 15.752], [-6.129, 4.0, 16.018], [-1.347, 6.621, 16.072], [-10.937, 4.154, 18.249], [-13.359, 5.552, 18.03], [-6.222, 4.166, 18.09], [-8.568, 5.468, 18.206], [-10.935, 6.808, 18.09], [-13.339, 8.177, 18.174], [-6.189, 6.839, 18.171], [-8.547, 8.191, 18.262], [-10.97, 1.544, 18.168], [-13.28, 2.849, 17.974], [-6.259, 1.494, 18.152], [-8.614, 2.849, 18.177], [-10.161, 2.838, 20.354], [-12.573, 4.18, 20.276], [-5.375, 2.85, 20.252], [-7.742, 4.164, 20.321], [-10.149, 5.512, 20.332], [-12.516, 6.813, 20.269], [-5.37, 5.483, 20.273], [-7.74, 6.81, 20.327], [-10.145, 8.124, 20.315], [-12.575, 1.537, 20.282], [-5.348, 8.143, 20.321], [-7.772, 1.54, 20.355], [-9.362, 1.519, 22.447], [-11.732, 2.842, 22.447], [-4.593, 1.519, 22.447], [-6.963, 2.842, 22.447], [-9.333, 4.166, 22.447], [-11.704, 5.489, 22.447], [-4.565, 4.166, 22.447], [-6.935, 5.489, 22.447], [-9.305, 6.813, 22.447], [-11.675, 8.136, 22.447], [-4.536, 6.813, 22.447], [-6.907, 8.136, 22.447], [-10.923, 4.166, 24.634], [-13.293, 5.489, 24.634], [-6.154, 4.166, 24.634], [-8.524, 5.489, 24.634], [-10.895, 6.813, 24.634], [-13.265, 8.136, 24.634], [-6.126, 6.813, 24.634], [-8.496, 8.136, 24.634], [-10.951, 1.519, 24.634], [-13.322, 2.842, 24.634], [-6.183, 1.519, 24.634], [-8.553, 2.842, 24.634]]}, "run_times": ["search of a film's placings with PET-MAD (112 atoms): 121 s on 16 vCPUs (AMD EPYC).", "r²SCAN+rVV10 relaxation of a slab, 5 runs (48 to 112 atoms): 74 to 229 s each on 16 vCPUs (AMD EPYC, Intel Xeon).", "r²SCAN+rVV10 levels of a slab (112 atoms): 197 s on 16 vCPUs (Intel Xeon)."]}